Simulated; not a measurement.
{"formula": "C4H9CuNO3", "space_group": "P2_1/c", "property": "magnetic ground state among collinear orders", "method": {"name": "r²SCAN+rVV10", "program": "dft", "known_error": "On insulators without a U in our tests, it told rightly whether a magnet has a net moment or is an antiferromagnet in 124 of 135, missed measured ordered moments by 0.4 μB on average, and gave an order to 9 of 22 that really have none. Its competing phases and elements may have used one too. Put on one zero, their energies agreed within 0.13 meV per atom in nine of ten, but about one magnetic run in fifty ended in another state."}, "notes": ["The moments are spins alone, and a site's is that within a sphere whose radius is about 0.4 of its atom's shortest bond.", "A label such as O2 counts that element's sites, in the structure's order.", "r²SCAN binds monovalent Cu in oxides too weakly against divalent Cu and the metal, by about 0.1 eV for each Cu atom in our test against measurement. So it makes Cu₂O unstable against CuO and Cu, though the real one is stable.", "Without a U, the gap in r²SCAN+rVV10 of a compound with moments on an open d shell can be several times too narrow."], "caution": "Some of these results are doubtful; see the notes after them.", "structure": {"cell": {"a": 8.288, "b": 8.62, "c": 8.318, "beta": 99.54}, "sites": [["N", "4e", 0.1843, 0.1136, 0.3506], ["H", "4e", 0.1589, 0.2288, 0.3616], ["H", "4e", 0.1648, 0.0644, 0.4581], ["H", "4e", 0.26, 0.6954, 0.0579], ["H", "4e", 0.3411, 0.2291, 0.6495], ["H", "4e", 0.3445, 0.5696, 0.5468], ["H", "4e", 0.3507, 0.0872, 0.9114], ["H", "4e", 0.3812, 0.5333, 0.8386], ["H", "4e", 0.438, 0.149, 0.4283], ["H", "4e", 0.4818, 0.6543, 0.3339], ["Cu", "4e", 0.0151, 0.027, 0.1787], ["C", "4e", 0.1877, 0.6714, 0.1558], ["C", "4e", 0.3061, 0.0518, 0.0233], ["C", "4e", 0.3557, 0.0911, 0.3297], ["C", "4e", 0.3861, 0.1513, 0.1659], ["O", "4e", 0.1348, 0.0651, -0.001], ["O", "4e", 0.1427, 0.5302, 0.1651], ["O", "4e", 0.1551, 0.722, 0.745]], "relaxed_in": "r²SCAN+rVV10", "starting_structure": "a measured one from the Crystallography Open Database"}, "values": {"magnetic_order": "antiferromagnetic", "kind_of_order_is_decided_in_this_method": true, "net_moment_μB_per_formula_unit": 0.0, "site_moments_μB": {"N": [0.03, -0.03], "Cu": [0.64, -0.64], "O2": [0.05, -0.05]}, "list_of_orders": [{"order": "spins opposed in all of the Cu–Cu pairs at 2.93 Å, none at 4.53 Å and none at 8.25 Å", "energy_meV_per_magnetic_atom": -13.3}, {"order": "the ground state's order (spins opposed in all of the Cu–Cu pairs at 2.93 Å, all at 4.53 Å and none at 8.25 Å)", "energy_meV_per_magnetic_atom": -13.3}, {"order": "spins opposed in all of the Cu–Cu pairs at 2.93 Å, none at 4.53 Å and all at 8.25 Å", "energy_meV_per_magnetic_atom": -13.3}, {"order": "spins opposed in all of the Cu–Cu pairs at 2.93 Å, all at 4.53 Å and all at 8.25 Å", "energy_meV_per_magnetic_atom": -13.3}, {"order": "parallel spins", "energy_meV_per_magnetic_atom": 0}]}, "ground_state": {"method": "r²SCAN+rVV10", "program": "dft", "energy_above_hull_meV_per_atom": 170}, "notes_on_the_results": {"notes": ["By their coarse meshes of k-points, the list's energies can be several meV off.", "Spins are opposed in all of the Cu–Cu pairs at 2.98 Å. The spins form alternating (011) layers, 2.1 to 3.8 Å apart.", "This is the lowest state found from 14 collinear starts. The list's distances and energies, per Cu, are from rougher runs with fewer k-points, on the structure relaxed from parallel spins. With the two compared states relaxed and with the full k-points, this state lies 20 meV per Cu below parallel spins. The list leaves out further states, from −12.9 up."]}}